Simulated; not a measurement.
{"formula": "Na2SrU2O7", "space_group": "I4/mmm", "property": "magnetic ordering temperature, exchange couplings and magnons", "method": {"name": "r²SCAN+U (U = 1 eV on uranium) fit to collinear orders' energies, with a classical Monte Carlo", "program": "The DFT code and UppASD 6.0.2", "known_error": "Our tests had too few crystals with such spins to give its error."}, "notes": ["The couplings are from the energies of collinear orders, with the relaxed crystal held. 13 runs were made, in cells of up to 24 atoms. The k-meshes have 24 to 64 points.", "The Curie–Weiss temperature is much rougher than an ordering temperature, and can have the wrong sign where couplings compete.", "With the same couplings, quantum spins S would have mean-field and Curie–Weiss temperatures (S + 1)/S times as large as these classical ones.", "With a U the couplings and magnons may still be too strong. Classical spins order too low, which can hide that in the temperature.", "The remaining notes are on the crystal's structure and ground state.", "The ground state's moments on uranium are the spins alone, without the orbital moments that spin–orbit coupling brings. The real moments on uranium, and their order, may be quite different, or they may vanish.", "In our tests on UO₂, CeO₂ and CeF₃, the gap in r²SCAN+U was about 1 to 3 eV too narrow (against the measured gaps in Chen and Kaltsoyannis, J. Phys. Chem. C 126, 11426, 2022; Lukens et al., Chemical Science, 2023; and Itoh et al., Journal of Luminescence, 2009).", "With spin–orbit coupling a gap in r²SCAN+U is usually too narrow, so it needn't be nearer the real one than the gap without.", "r²SCAN+U can choose the wrong magnetic order, or give one to a crystal that really has none."], "caution": "Some of these results are doubtful; see the notes after them.", "structure": {"cell": {"a": 4.328, "c": 20.115}, "sites": [["Na", "4d", 0, 0.5, 0.25], ["Sr", "2a", 0, 0, 0], ["U", "4e", 0, 0, 0.3935], ["O", "2b", 0, 0, 0.5], ["O", "4e", 0, 0, 0.2924], ["O", "8g", 0, 0.5, 0.0923]], "relaxed_in": "r²SCAN+U (U = 1 eV on uranium)", "starting_structure": "a calculated one from the Alexandria database"}, "values": {"neel_temperature_K": null}, "ground_state": {"method": "r²SCAN+U", "program": "dft", "energy_above_hull_meV_per_atom": 31, "magnetic_order": "antiferromagnetic"}, "notes_on_the_results": {"notes": ["Because of the f moments of U, none of the figures below is given as a value.", "They are fitted to E = −Σ J e·e over pairs of unit vectors, so a positive J favours parallel spins. There are 6 couplings, out to 7.5 Å, which take in those of longer bonds. The fit misses the energies by 0.00 meV per spin, where those energies span 8.7 meV per spin. The spins are U 1.0 μB, by the orders' net moments. Spin–orbit coupling is left out, and the functional describes the f moments of U badly, so what follows may be far from the truth.", "The chief couplings in meV, each with the first atom's number of such neighbours and how their spins lie: U–U −3.84 (1 at 4.29 Å, opposed), −1.18 (4 at 4.33 Å, opposed), −0.02 (4 at 6.09 Å, parallel), −0.01 (4 at 6.12 Å, parallel), +0.03 (4 at 6.53 Å, half opposed), 0.00 (4 at 7.47 Å, opposed).", "All of one atom's couplings add up to: U +8.46 meV. In such a sum each counts as positive where it favours this order. In the model, parallel spins lie 8.5 meV per spin above this order, with the structure held.", "In the model this order is stable against every small turn, so no spiral, canting or other order lies lower.", "In a classical Monte Carlo (UppASD) it orders at 14 K, against 33 K in mean field. In one direction its order has next to no stiffness, since its layers or chains are hardly coupled or since couplings cancel, and a lone layer or chain of such spins never quite orders. So the Monte Carlo's figure is only an estimate: the temperature at which the order spreads across the finite sample that was simulated, or across one of its layers. Whether and where the real crystal orders would depend on its anisotropy and on quantum fluctuations, which are left out. The Curie–Weiss temperature is −33 K for these classical spins.", "Magnons, by UppASD's linear spin-wave theory without anisotropy: their band is 17 meV wide, and long waves travel at 5.9 km/s in the fastest direction. The long waves' speed in the slowest direction couldn't be settled."]}, "run_times": {"this_property": ["r²SCAN+U single point, 9 runs (spin-polarised): from 27 s (12 atoms, 64 k-points) to 3.4 min (24 atoms, 24 k-points) on 4 vCPUs (Intel Xeon), summing to 17 min.", "r²SCAN+U single point, 4 runs (24 atoms, 36 k-points, spin-polarised): 11 to 78 s each on 16 vCPUs, summing to 3.3 min.", "UppASD, classical Heisenberg Monte Carlo temperature scan with the model's ground state and spin waves (4 spins and 42 couplings per cell, supercells of some thousands of spins): 29 s on 16 vCPUs (Intel Xeon).", "Together these used 2.1 vCPU-hours."]}}